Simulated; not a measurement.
{"material": "amorphous SiO₂/largely crystalline HfO₂ with an oxide layer of 75% Bi and 25% La", "family": "dipole layers between amorphous silica and largely crystalline hafnia", "design": {"dopant": "La", "codopant": "Bi", "share": 75}, "added_cations_1e14_per_cm2": {"Bi": 5.44, "La": 1.81}, "method": "Learned potentials made this structure. NEP89 quenched the two films, and PET-MAD relaxed them, and then, with every mass set to 25 u, melted the middle of the stack at 5000 K, held it at 3200 K for 4.5 ps, cooled it to 1400 K in 9 ps and then to 100 K, and relaxed it. r²SCAN at 500 eV (PAW, Γ point, dipole correction) then relaxed it for up to 12 steps, towards 0.12 eV/Å. Atoms tagged 0 stayed where the potentials put them, and those tagged 2 moved as one body. The undoped stacks' and crystalline oxides' values were calculated beforehand in the DFT code, with the same PAW files. A threshold shift is the vacuum step of a blank, which is the same stack with a layer of HfO₂, less this stack's.", "check_against_measurements": "This method missed its check: for six elements, differences between mean shifts were 0.32 V off, where 0.25 was allowed and predicting no change gives 0.44. That supports a large change's direction, and not its size. The other quantities are unchecked. No measured shift was compared for Bi.", "limits": "There is no silicon channel, gate metal or fixed charge, and the layer was put at the interface by hand. The potentials have no explicit long-range electrostatics. PET-MAD's energies favour large dipoles more than r²SCAN's do, so it probably exaggerates differences between layers. The slab's free faces can set its gap. The melt's height is fixed by an assumed volume for each oxide, which the added thickness mostly repeats.", "note": "This is one small glass. Its step scatters from glass to glass by 0.6 to 1.2 V, depending on the layer, so only the mean of many is a prediction. A state's shares are as the DFT code divides it among the atoms, and another division would give other shares.", "zero_of_the_shifts": "The blank only adds HfO₂ to HfO₂, which should shift nothing, yet its vacuum step lies 0.26 ± 0.05 V from that of the stack with no layer, for an unknown cause. So the zero of these shifts is unsure by about that much, and those from the blank were mostly more negative than the measured ones.", "threshold_shift_of_all_cells_V": {"mean": -0.705, "standard_error": 0.06, "cells": 126, "mean_from_the_stack_with_no_layer": -0.448}, "r2SCAN": {"vacuum_step_hafnia_less_silica_eV": -1.389, "slab_gap_eV": 3.446, "highest_filled_state_shares": {"Si": 0.0, "O": 0.95, "Hf": 0.05, "Bi": 0.01, "La": 0.0}, "lowest_empty_state_shares": {"Si": 0.01, "O": 0.48, "Hf": 0.04, "Bi": 0.44, "La": 0.03}, "threshold_shift_V": -0.463, "largest_force_left_eV_per_angstrom": 0.055, "dopants": {"Bi": {"effective_coordination_number": 3.76, "oxygen_bond_angstrom": 2.192, "share_of_its_oxygens_on_Si": 0.44, "share_of_its_oxygens_on_Hf": 0.61}, "La": {"effective_coordination_number": 4.43, "oxygen_bond_angstrom": 2.374, "share_of_its_oxygens_on_Si": 1.0, "share_of_its_oxygens_on_Hf": 0.0}}, "Si_O_Si_bridges": 41, "oxygens_on_one_Si": 14, "O_O_bonds": 0}, "structure_from_the_learned_potentials": {"cell_angstrom": [10.5, 10.5, 30.0], "elements": "Si Si Si O O O O O Si O O O O O O O O O Si O Si O O O Si O O O O O Si O Si O O Si Si O Si Si Si O O O Si O O O Si O O Si O Si Si O O O O O O O O Si O O O Si Si O Si Si Hf O O Hf Hf O Hf O O O O O O Hf O Hf O Hf Hf O O Hf Hf O O O O Hf O O Hf O O O O Hf Hf Hf O Hf O O O O O Hf O O O O O Hf O Hf Hf O Hf O O O Hf O Hf O O O O O Hf O O O O Bi Bi La O O Bi O O O La Bi O O Bi O O O Bi O", "tags": "10100011001001011011010010101011010110001111011001101101000110010101100012212221222112122222121212221112112111221111212111212122111122222121112111111111111111111111", "positions_angstrom": [[4.794, 8.277, 11.368], [5.356, 6.507, 6.017], [5.446, 1.734, 9.355], [4.18, 5.397, 5.856], [1.628, 4.806, 5.785], [1.114, 8.47, 7.951], [4.585, 2.695, 10.3], [6.721, 4.077, 10.708], [8.049, 5.33, 6.229], [6.78, 2.412, 8.682], [1.928, 2.991, 13.011], [6.089, 2.103, 6.165], [2.906, 4.525, 8.081], [4.58, 4.165, 12.467], [0.042, 10.028, 6.153], [8.732, 3.128, 11.732], [4.447, 7.115, 12.41], [6.75, 5.894, 5.424], [3.087, 5.553, 9.344], [5.978, 9.191, 12.072], [1.043, 8.726, 6.359], [5.481, 7.968, 9.943], [2.514, 9.02, 5.8], [9.442, 9.755, 8.485], [10.306, 2.004, 9.473], [4.476, 9.098, 7.703], [3.42, 9.107, 11.078], [7.927, 3.803, 6.738], [2.091, 0.537, 12.083], [8.487, 1.21, 6.934], [8.273, 3.901, 10.358], [0.984, 2.429, 10.513], [0.017, 8.71, 9.109], [2.608, 7.663, 17.378], [3.513, 2.834, 6.144], [1.241, 1.924, 12.037], [8.926, 1.519, 11.798], [0.571, 7.324, 5.699], [4.574, 1.642, 6.517], [4.758, 7.742, 8.537], [5.123, 4.079, 10.968], [9.374, 0.963, 10.358], [6.011, 0.588, 10.35], [5.158, 0.981, 12.96], [0.358, 5.767, 6.138], [9.199, 3.15, 9.187], [0.831, 9.322, 10.396], [5.62, 6.753, 7.6], [9.351, 6.058, 8.664], [2.042, 5.521, 10.559], [8.805, 5.353, 10.011], [4.083, 9.208, 6.123], [4.549, 5.259, 10.029], [2.185, 7.97, 15.832], [9.804, 0.37, 7.357], [9.721, 7.409, 9.462], [4.896, 7.964, 5.398], [0.142, 5.61, 7.758], [4.504, 1.344, 8.121], [7.713, 0.674, 12.421], [0.732, 8.726, 16.026], [0.369, 1.413, 8.061], [4.37, 0.25, 5.699], [5.133, 3.316, 16.611], [9.456, 5.36, 5.402], [1.451, 8.614, 12.911], [3.315, 7.041, 8.704], [1.919, 9.427, 11.609], [6.167, 0.297, 11.938], [8.207, 6.273, 7.55], [3.06, 4.377, 6.457], [7.349, 2.369, 7.146], [7.347, 0.68, 16.561], [9.824, 5.226, 24.546], [6.327, 8.033, 24.601], [8.14, 7.69, 19.927], [1.077, 9.184, 24.17], [9.826, 10.476, 24.547], [8.074, 3.933, 24.175], [3.027, 1.073, 20.874], [1.076, 7.714, 22.78], [1.074, 5.19, 22.588], [2.824, 5.226, 24.541], [9.173, 7.654, 18.11], [6.151, 1.248, 20.991], [2.826, 1.35, 23.071], [1.296, 5.621, 18.946], [8.078, 9.183, 24.174], [6.322, 2.783, 24.602], [6.325, 1.347, 23.077], [1.075, 3.934, 24.169], [8.073, 2.462, 22.788], [6.512, 6.336, 20.943], [2.826, 6.6, 23.071], [8.02, 4.491, 20.498], [4.584, 10.439, 22.589], [6.798, 6.898, 18.435], [2.826, 8.036, 24.597], [4.581, 5.19, 22.59], [4.576, 3.934, 24.172], [3.271, 9.026, 15.201], [3.669, 8.535, 20.087], [1.089, 0.656, 20.154], [8.076, 7.713, 22.785], [0.656, 3.713, 16.911], [9.016, 10.128, 16.02], [8.075, 5.187, 22.591], [2.167, 7.508, 19.356], [9.842, 9.486, 17.891], [9.868, 2.906, 18.582], [4.578, 7.714, 22.783], [9.823, 1.348, 23.074], [6.263, 4.412, 16.782], [5.974, 3.891, 20.217], [2.705, 6.288, 21.005], [5.731, 1.907, 16.056], [8.075, 10.438, 22.592], [4.689, 5.461, 20.464], [6.325, 5.224, 24.548], [9.872, 1.15, 21.038], [9.252, 9.36, 20.003], [9.933, 3.901, 20.553], [1.074, 10.439, 22.587], [8.023, 0.492, 20.311], [9.829, 8.035, 24.598], [4.593, 2.366, 19.842], [4.579, 9.184, 24.172], [1.073, 2.463, 22.78], [1.389, 4.47, 20.576], [8.796, 2.327, 16.639], [6.174, 9.685, 16.001], [9.354, 6.452, 20.882], [6.327, 6.597, 23.075], [4.576, 2.464, 22.782], [9.825, 6.599, 23.073], [6.326, 10.474, 24.55], [2.827, 10.476, 24.54], [1.262, 2.646, 19.524], [2.824, 2.786, 24.595], [4.768, 0.567, 18.937], [4.857, 9.984, 20.567], [1.165, 9.28, 19.16], [9.826, 2.785, 24.599], [6.664, 9.163, 20.396], [5.318, 6.941, 16.023], [10.492, 9.842, 14.36], [5.25, 8.427, 14.556], [3.574, 1.685, 14.3], [2.14, 6.472, 15.158], [4.284, 3.166, 18.011], [7.79, 5.834, 16.928], [10.408, 0.919, 18.43], [8.58, 4.772, 18.555], [1.061, 1.064, 15.139], [2.771, 5.534, 12.728], [2.54, 5.006, 17.046], [8.13, 2.418, 19.554], [7.824, 10.476, 18.296], [10.297, 2.806, 15.227], [3.35, 3.848, 20.521], [4.078, 6.255, 18.74], [10.271, 1.425, 12.719], [5.107, 8.036, 17.813], [3.884, 3.666, 15.552]]}, "structure_after_r2SCAN": {"cell_angstrom": [10.5, 10.5, 30.0], "elements": "Si Si Si O O O O O Si O O O O O O O O O Si O Si O O O Si O O O O O Si O Si O O Si Si O Si Si Si O O O Si O O O Si O O Si O Si Si O O O O O O O O Si O O O Si Si O Si Si Hf O O Hf Hf O Hf O O O O O O Hf O Hf O Hf Hf O O Hf Hf O O O O Hf O O Hf O O O O Hf Hf Hf O Hf O O O O O Hf O O O O O Hf O Hf Hf O Hf O O O Hf O Hf O O O O O Hf O O O O Bi Bi La O O Bi O O O La Bi O O Bi O O O Bi O", "tags": "10100011001001011011010010101011010110001111011001101101000110010101100012212221222112122222121212221112112111221111212111212122111122222121112111111111111111111111", "positions_angstrom": [[4.853, 8.302, 11.344], [5.356, 6.507, 6.017], [5.471, 1.692, 9.357], [4.18, 5.397, 5.856], [1.628, 4.806, 5.785], [1.114, 8.47, 7.951], [4.643, 2.647, 10.345], [6.673, 4.206, 10.652], [8.049, 5.33, 6.229], [6.78, 2.412, 8.682], [1.953, 3.066, 12.891], [6.089, 2.103, 6.165], [2.906, 4.525, 8.081], [4.598, 4.114, 12.541], [0.042, 10.028, 6.153], [8.587, 3.033, 11.696], [4.528, 7.126, 12.366], [6.75, 5.894, 5.424], [2.977, 5.574, 9.327], [5.994, 9.193, 12.11], [1.043, 8.726, 6.359], [5.533, 7.938, 9.923], [2.514, 9.02, 5.8], [9.442, 9.755, 8.485], [10.33, 1.994, 9.481], [4.476, 9.098, 7.703], [3.528, 9.174, 10.949], [7.927, 3.803, 6.738], [2.065, 0.475, 12.067], [8.487, 1.21, 6.934], [8.222, 3.866, 10.329], [1.026, 2.423, 10.495], [0.017, 8.71, 9.109], [3.206, 7.142, 17.414], [3.513, 2.834, 6.144], [1.27, 1.908, 12.025], [8.996, 1.468, 11.824], [0.571, 7.324, 5.699], [4.574, 1.642, 6.517], [4.758, 7.742, 8.537], [5.098, 4.061, 11.012], [9.489, 0.921, 10.396], [6.106, 0.525, 10.288], [5.393, 1.116, 12.832], [0.358, 5.767, 6.138], [9.178, 3.092, 9.193], [0.864, 9.286, 10.384], [5.62, 6.753, 7.6], [9.351, 6.058, 8.664], [1.824, 5.646, 10.43], [8.838, 5.302, 10.0], [4.083, 9.208, 6.123], [4.32, 5.222, 10.209], [2.838, 7.567, 15.867], [9.804, 0.37, 7.357], [9.699, 7.415, 9.46], [4.896, 7.964, 5.398], [0.142, 5.61, 7.758], [4.504, 1.344, 8.121], [7.86, 0.496, 12.384], [1.532, 8.561, 16.092], [0.369, 1.413, 8.061], [4.37, 0.25, 5.699], [5.896, 2.951, 16.807], [9.456, 5.36, 5.402], [1.755, 8.363, 12.738], [3.315, 7.041, 8.704], [2.022, 9.382, 11.52], [6.31, 0.26, 11.883], [8.207, 6.273, 7.55], [3.06, 4.377, 6.457], [7.349, 2.369, 7.146], [8.022, 0.251, 16.694], [10.578, 4.84, 24.666], [7.081, 7.646, 24.721], [8.903, 7.303, 20.05], [1.831, 8.798, 24.29], [10.58, 10.089, 24.667], [8.828, 3.547, 24.295], [3.782, 0.666, 20.996], [1.83, 7.328, 22.9], [1.828, 4.803, 22.708], [3.578, 4.84, 24.661], [9.954, 7.269, 18.22], [6.895, 0.856, 21.117], [3.58, 0.964, 23.191], [2.059, 5.21, 19.088], [8.831, 8.796, 24.294], [7.076, 2.397, 24.722], [7.078, 0.96, 23.197], [1.829, 3.548, 24.29], [8.827, 2.076, 22.908], [7.26, 5.946, 21.044], [3.58, 6.214, 23.192], [8.746, 4.072, 20.636], [5.338, 10.053, 22.709], [7.529, 6.642, 18.52], [3.58, 7.65, 24.717], [5.335, 4.804, 22.71], [5.33, 3.547, 24.292], [4.055, 8.441, 15.238], [4.473, 8.115, 20.116], [1.835, 0.263, 20.275], [8.83, 7.327, 22.906], [1.268, 3.416, 17.077], [9.75, 9.764, 16.129], [8.828, 4.8, 22.711], [2.922, 7.117, 19.455], [10.594, 9.106, 18.003], [10.606, 2.513, 18.718], [5.332, 7.328, 22.903], [10.577, 0.961, 23.194], [7.026, 4.046, 17.046], [6.7, 3.503, 20.359], [3.455, 5.927, 21.118], [6.553, 1.568, 16.306], [8.828, 10.051, 22.712], [5.428, 5.083, 20.565], [7.079, 4.838, 24.669], [10.624, 0.765, 21.158], [10.012, 8.971, 20.124], [10.679, 3.511, 20.668], [1.828, 10.053, 22.708], [8.771, 0.097, 20.428], [10.582, 7.649, 24.718], [5.333, 1.97, 19.983], [5.333, 8.798, 24.292], [1.827, 2.076, 22.9], [2.134, 4.072, 20.722], [9.476, 1.924, 16.808], [6.929, 9.235, 15.974], [10.135, 6.097, 21.024], [7.081, 6.211, 23.195], [5.33, 2.078, 22.902], [10.578, 6.212, 23.193], [7.08, 10.088, 24.67], [3.581, 10.09, 24.66], [2.006, 2.25, 19.654], [3.577, 2.4, 24.716], [5.543, 0.173, 19.067], [5.618, 9.577, 20.687], [1.929, 8.886, 19.263], [10.58, 2.399, 24.719], [7.428, 8.778, 20.546], [6.139, 6.506, 16.08], [11.179, 9.749, 14.517], [6.005, 7.933, 14.548], [3.936, 2.23, 13.956], [2.553, 6.143, 15.128], [4.994, 2.802, 18.18], [8.511, 5.483, 17.069], [11.132, 0.525, 18.576], [9.275, 4.443, 18.732], [1.632, 1.094, 15.099], [2.685, 5.802, 12.552], [3.22, 4.657, 17.2], [8.86, 2.03, 19.696], [8.555, 10.045, 18.416], [10.772, 2.707, 15.371], [4.091, 3.466, 20.672], [4.792, 5.846, 18.807], [10.32, 1.492, 12.781], [5.816, 7.654, 17.812], [4.713, 3.418, 15.749]]}, "run_times": ["melt and quench of 2 cells with the learned potential PET-MAD, 64 runs (164 atoms): 2,636 to 8,797 s each on 4 vCPUs (AMD EPYC, Intel Xeon).", "r²SCAN relaxation, 127 runs (164 atoms): 116 to 1,249 s each on 16 vCPUs (AMD EPYC, Intel Xeon).", "HSE06 single point, 4 runs (164 atoms): 659 to 1,110 s each on 16 vCPUs (Intel Xeon)."]}